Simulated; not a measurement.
{"material": "amorphous SiO₂/largely crystalline HfO₂ with an oxide layer of 75% Ce and 25% Gd", "family": "dipole layers between amorphous silica and largely crystalline hafnia", "design": {"dopant": "Ce", "codopant": "Gd", "share": 25}, "added_cations_1e14_per_cm2": {"Ce": 5.44, "Gd": 1.81}, "method": "Learned potentials made this structure. NEP89 quenched the two films, and PET-MAD relaxed them, and then, with every mass set to 25 u, melted the middle of the stack at 5000 K, held it at 3200 K for 4.5 ps, cooled it to 1400 K in 9 ps and then to 100 K, and relaxed it. r²SCAN in VASP at 420 eV (PAW, Γ point, dipole correction) then relaxed it for up to 12 steps, towards 0.12 eV/Å. Atoms tagged 0 stayed where the potentials put them, and those tagged 2 moved as one body. A threshold shift is the vacuum step of a blank, which is the same stack with a layer of HfO₂, less this stack's. The learned potential is poor for open 4f shells, so it melted Y in place of Gd, and only the DFT relaxation tells the two apart. There Gd is trivalent, with its 4f electrons held in the core, so their levels are left out of the gap. Our DFT code has no PAW file of Eu, Gd or Yb with 4f in the core, so VASP calculated these cells. The undoped ones are our DFT code's.", "check_against_measurements": "This method missed its check: for six elements, differences between mean shifts were 0.32 V off, where 0.25 was allowed and predicting no change gives 0.44. That supports a large change's direction, and not its size. The other quantities are unchecked. No measured shift was compared for Ce. Measured with Gd alone, in other stacks: about −0.35 V from a cap of unknown dose, though +0.11 V without the gate's silicon overlayer (Caraveo-Frescas et al., Applied Physics Letters, 2012).", "limits": "There is no silicon channel, gate metal or fixed charge, and the layer was put at the interface by hand. The potentials have no explicit long-range electrostatics. PET-MAD's energies favour large dipoles more than r²SCAN's do, so it probably exaggerates differences between layers. The slab's free faces can set its gap. The melt's height is fixed by an assumed volume for each oxide, which the added thickness mostly repeats.", "note": "This is one small glass. Its step scatters from glass to glass by 0.6 to 1.2 V, depending on the layer, so only the mean of many is a prediction. A state's shares are of its weight inside VASP's PAW spheres, and another division would give other shares.", "zero_of_the_shifts": "The blank only adds HfO₂ to HfO₂, which should shift nothing, yet its vacuum step lies 0.26 ± 0.05 V from that of the stack with no layer, for an unknown cause. So the zero of these shifts is unsure by about that much, and those from the blank were mostly more negative than the measured ones.", "threshold_shift_of_all_cells_V": {"mean": -0.508, "standard_error": 0.065, "cells": 121, "mean_from_the_stack_with_no_layer": -0.233}, "r2SCAN": {"vacuum_step_hafnia_less_silica_eV": -1.611, "slab_gap_eV": 1.247, "highest_filled_state_shares": {"O": 0.92, "Si": 0.0, "Hf": 0.07, "Gd": 0.0, "Ce": 0.01}, "lowest_empty_state_shares": {"O": 0.01, "Si": 0.0, "Hf": 0.0, "Gd": 0.0, "Ce": 0.99}, "threshold_shift_V": -0.015, "largest_force_left_eV_per_angstrom": 0.141, "dopants": {"Ce": {"effective_coordination_number": 4.95, "oxygen_bond_angstrom": 2.233, "share_of_its_oxygens_on_Si": 0.42, "share_of_its_oxygens_on_Hf": 0.62}, "Gd": {"effective_coordination_number": 5.17, "oxygen_bond_angstrom": 2.271, "share_of_its_oxygens_on_Si": 0.64, "share_of_its_oxygens_on_Hf": 0.45}}, "Si_O_Si_bridges": 38, "oxygens_on_one_Si": 19, "O_O_bonds": 0}, "structure_from_the_learned_potentials": {"cell_angstrom": [10.5, 10.5, 30.0], "elements": "O Si O O O O O O O O O O O Si Si Si O O Si Si O O O O Si Si O Si Si O Si O Si O O O O Si O Si Si O O O Si O O O O O Si O O O O O O O Si O Si O Si O O Si Si Si Si O O O O Hf O O O Hf O O O Hf O O Hf O O Hf Hf O O Hf O O O O Hf O O O O Hf Hf O Hf O Hf Hf O Hf O O O Hf O O Hf O O Hf O O O Hf Hf O Hf O O O O Hf Hf O O Hf O O O O O Hf O O Gd O Ce O Ce Ce Ce O Ce O O O O O O Ce O O O O O Gd O", "tags": "10011000111011110011001000001110011011000111110101101001111000011100110012112122211122112221111112212122222121121222112122112111221221122111222111111111111111111111111", "positions_angstrom": [[1.649, 8.62, 14.677], [8.002, 7.991, 6.319], [7.133, 3.147, 7.69], [7.862, 6.544, 9.711], [2.487, 5.589, 11.115], [8.863, 3.274, 5.782], [6.727, 7.056, 5.933], [1.797, 2.548, 8.769], [9.15, 8.035, 13.154], [3.771, 3.543, 17.062], [8.303, 5.445, 16.151], [3.029, 1.208, 6.855], [5.043, 1.486, 18.776], [4.593, 0.666, 14.407], [1.329, 4.473, 11.521], [0.387, 1.928, 15.954], [7.755, 9.486, 5.658], [6.931, 1.698, 5.433], [3.268, 8.517, 15.031], [2.031, 2.203, 13.456], [6.109, 5.636, 8.065], [7.339, 0.576, 7.794], [0.361, 3.67, 10.478], [2.779, 5.827, 8.671], [5.842, 5.8, 6.478], [6.678, 1.872, 8.56], [9.803, 2.257, 8.238], [6.895, 0.259, 6.235], [3.94, 9.502, 10.028], [7.509, 4.657, 20.651], [2.821, 4.854, 17.181], [10.271, 7.116, 8.45], [10.006, 3.238, 6.92], [2.709, 10.446, 10.579], [3.511, 7.023, 14.436], [5.298, 10.439, 6.237], [6.841, 4.497, 10.69], [7.425, 4.272, 12.164], [10.113, 4.796, 7.365], [2.876, 5.554, 7.071], [8.895, 7.682, 9.109], [7.126, 1.945, 10.051], [0.388, 5.328, 12.51], [5.279, 9.805, 10.827], [9.46, 9.043, 11.92], [0.309, 0.978, 10.317], [8.03, 8.326, 7.904], [6.071, 3.758, 14.91], [1.516, 6.285, 6.486], [1.031, 2.671, 14.634], [1.289, 0.12, 11.309], [4.183, 9.732, 8.403], [8.697, 10.396, 12.249], [0.881, 2.665, 6.27], [4.234, 6.1, 6.348], [9.104, 8.617, 10.376], [9.44, 1.228, 15.572], [3.276, 8.0, 10.185], [3.42, 6.41, 10.044], [3.01, 3.944, 6.878], [10.464, 6.344, 7.027], [6.355, 4.455, 5.663], [4.367, 0.51, 7.441], [2.216, 3.448, 12.432], [0.6, 9.229, 11.77], [6.466, 5.734, 9.65], [2.219, 2.569, 7.189], [7.271, 3.165, 6.077], [0.373, 2.349, 9.488], [5.016, 6.153, 10.266], [9.401, 7.14, 6.02], [5.075, 1.674, 8.343], [0.458, 9.919, 20.658], [9.167, 10.085, 24.139], [1.984, 7.011, 18.897], [0.414, 7.208, 20.915], [5.667, 8.622, 22.745], [9.21, 5.793, 20.486], [2.167, 0.844, 22.559], [2.168, 3.37, 22.747], [7.418, 0.878, 24.514], [8.108, 6.85, 14.573], [1.347, 0.652, 16.339], [5.735, 4.17, 18.977], [7.416, 7.503, 23.035], [3.915, 6.129, 24.506], [0.482, 4.622, 20.612], [3.946, 3.13, 19.236], [2.168, 10.087, 24.14], [3.918, 8.937, 24.566], [9.165, 0.839, 22.556], [5.504, 0.393, 20.435], [7.357, 9.925, 20.477], [3.883, 4.654, 20.623], [9.23, 1.862, 18.999], [7.435, 7.177, 20.839], [7.591, 3.175, 19.167], [3.917, 0.879, 24.51], [2.167, 8.62, 22.748], [3.896, 9.943, 20.985], [5.668, 6.096, 22.554], [2.172, 5.799, 20.476], [3.917, 2.254, 23.039], [9.167, 3.365, 22.75], [5.667, 4.838, 24.135], [7.414, 3.689, 24.565], [3.916, 7.505, 23.037], [0.432, 3.051, 19.19], [7.416, 8.937, 24.562], [3.895, 7.876, 18.558], [3.893, 1.994, 20.96], [0.418, 3.686, 24.565], [2.226, 1.819, 18.937], [5.668, 10.088, 24.139], [9.169, 8.616, 22.747], [0.414, 6.127, 24.515], [9.157, 0.481, 20.435], [2.39, 9.54, 18.895], [9.17, 6.088, 22.554], [2.247, 0.444, 20.532], [2.161, 6.093, 22.556], [3.918, 3.688, 24.565], [2.106, 4.463, 18.668], [0.516, 8.472, 19.186], [0.417, 7.5, 23.04], [4.012, 9.672, 14.175], [5.725, 5.748, 20.429], [7.736, 5.547, 13.016], [0.418, 8.936, 24.567], [7.416, 6.13, 24.506], [5.89, 6.812, 18.667], [2.167, 4.837, 24.138], [7.416, 2.252, 23.04], [9.277, 9.637, 18.804], [3.589, 8.772, 16.612], [0.418, 2.251, 23.039], [5.667, 3.371, 22.745], [0.4, 8.162, 17.149], [5.967, 0.902, 13.616], [0.444, 1.927, 20.909], [5.67, 0.845, 22.558], [9.167, 4.836, 24.139], [0.415, 0.876, 24.51], [7.321, 1.929, 20.786], [6.826, 0.631, 11.631], [3.868, 6.082, 17.395], [10.156, 5.738, 17.036], [1.4, 0.952, 12.685], [7.213, 2.125, 15.187], [1.525, 6.404, 13.957], [7.409, 8.457, 18.838], [1.726, 5.273, 16.073], [10.19, 9.321, 15.617], [5.342, 9.365, 18.802], [7.23, 3.02, 17.145], [3.99, 7.153, 20.616], [3.473, 1.772, 14.013], [9.333, 6.998, 18.857], [8.322, 8.477, 15.928], [5.964, 5.084, 16.567], [10.193, 6.68, 15.053], [9.255, 4.404, 18.838], [0.297, 3.084, 17.092], [7.616, 2.824, 12.722], [5.046, 0.919, 15.936], [3.401, 0.489, 17.336], [6.248, 6.679, 15.311]]}, "structure_after_r2SCAN": {"cell_angstrom": [10.5, 10.5, 30.0], "elements": "O Si O O O O O O O O O O O Si Si Si O O Si Si O O O O Si Si O Si Si O Si O Si O O O O Si O Si Si O O O Si O O O O O Si O O O O O O O Si O Si O Si O O Si Si Si Si O O O O Hf O O O Hf O O O Hf O O Hf O O Hf Hf O O Hf O O O O Hf O O O O Hf Hf O Hf O Hf Hf O Hf O O O Hf O O Hf O O Hf O O O Hf Hf O Hf O O O O Hf Hf O O Hf O O O O O Hf O O Gd O Ce O Ce Ce Ce O Ce O O O O O O Ce O O O O O Gd O", "tags": "10011000111011110011001000001110011011000111110101101001111000011100110012112122211122112221111112212122222121121222112122112111221221122111222111111111111111111111111", "positions_angstrom": [[1.521, 8.919, 14.531], [8.002, 7.991, 6.319], [7.133, 3.147, 7.69], [7.842, 6.588, 9.752], [2.402, 5.657, 11.121], [8.863, 3.274, 5.782], [6.727, 7.056, 5.933], [1.797, 2.548, 8.769], [9.412, 7.782, 12.869], [3.592, 3.8, 16.868], [8.095, 5.822, 16.105], [3.029, 1.208, 6.855], [4.881, 1.775, 18.584], [4.566, 0.776, 14.268], [1.328, 4.442, 11.481], [0.254, 2.213, 15.793], [7.755, 9.486, 5.658], [6.931, 1.698, 5.433], [3.131, 8.696, 14.87], [1.981, 2.236, 13.377], [6.109, 5.636, 8.065], [7.339, 0.576, 7.794], [0.322, 3.731, 10.408], [2.779, 5.827, 8.671], [5.842, 5.8, 6.478], [6.678, 1.872, 8.56], [9.803, 2.257, 8.238], [6.895, 0.259, 6.235], [3.97, 9.489, 10.019], [7.33, 4.935, 20.444], [2.644, 5.122, 16.987], [10.271, 7.116, 8.45], [10.006, 3.238, 6.92], [2.806, 10.504, 10.601], [3.26, 7.203, 14.253], [5.298, 10.439, 6.237], [6.825, 4.496, 10.657], [7.408, 4.33, 12.136], [10.113, 4.796, 7.365], [2.876, 5.554, 7.071], [8.895, 7.682, 9.109], [7.136, 1.919, 10.058], [0.39, 5.167, 12.577], [5.346, 9.704, 10.792], [9.581, 8.998, 11.823], [0.355, 1.018, 10.35], [8.03, 8.326, 7.904], [5.915, 3.967, 14.739], [1.516, 6.285, 6.486], [0.932, 2.851, 14.442], [1.365, 0.142, 11.29], [4.183, 9.732, 8.403], [8.826, 10.267, 12.435], [0.881, 2.665, 6.27], [4.234, 6.1, 6.348], [9.086, 8.748, 10.287], [9.298, 1.53, 15.411], [3.25, 8.017, 10.188], [3.395, 6.424, 10.043], [3.01, 3.944, 6.878], [10.464, 6.344, 7.027], [6.355, 4.455, 5.663], [4.367, 0.51, 7.441], [2.25, 3.307, 12.194], [0.709, 9.191, 11.629], [6.449, 5.755, 9.645], [2.219, 2.569, 7.189], [7.271, 3.165, 6.077], [0.369, 2.374, 9.48], [4.988, 6.155, 10.262], [9.401, 7.14, 6.02], [5.075, 1.674, 8.343], [0.271, 10.198, 20.456], [8.989, 10.332, 23.929], [1.773, 7.29, 18.682], [0.245, 7.471, 20.718], [5.488, 8.869, 22.536], [9.048, 6.041, 20.3], [1.989, 1.092, 22.349], [1.989, 3.617, 22.537], [7.239, 1.126, 24.305], [7.998, 7.033, 14.422], [1.168, 0.918, 16.21], [5.556, 4.437, 18.801], [7.238, 7.75, 22.825], [3.737, 6.376, 24.297], [0.314, 4.89, 20.411], [3.772, 3.406, 19.055], [1.989, 10.334, 23.93], [3.74, 9.184, 24.357], [8.987, 1.086, 22.346], [5.303, 0.669, 20.252], [7.151, 10.204, 20.325], [3.685, 4.923, 20.419], [9.058, 2.139, 18.812], [7.246, 7.439, 20.651], [7.424, 3.455, 18.985], [3.739, 1.126, 24.3], [1.989, 8.867, 22.538], [3.697, 10.218, 20.773], [5.489, 6.343, 22.344], [1.98, 6.083, 20.276], [3.738, 2.501, 22.83], [8.988, 3.612, 22.541], [5.489, 5.086, 23.926], [7.236, 3.936, 24.356], [3.737, 7.753, 22.827], [0.261, 3.315, 19.008], [7.238, 9.184, 24.352], [3.7, 8.141, 18.392], [3.734, 2.26, 20.755], [0.24, 3.933, 24.356], [2.057, 2.105, 18.756], [5.49, 10.335, 23.929], [8.99, 8.863, 22.538], [0.236, 6.374, 24.306], [8.965, 0.757, 20.242], [2.202, 9.81, 18.701], [8.992, 6.336, 22.345], [2.05, 0.714, 20.334], [1.983, 6.341, 22.347], [3.739, 3.936, 24.355], [1.916, 4.746, 18.469], [0.325, 8.761, 18.994], [0.238, 7.747, 22.831], [3.982, 9.789, 14.022], [5.528, 5.987, 20.239], [7.647, 5.646, 12.944], [0.239, 9.183, 24.357], [7.238, 6.377, 24.297], [5.68, 7.094, 18.518], [1.988, 5.085, 23.929], [7.238, 2.499, 22.831], [9.056, 9.909, 18.663], [3.435, 8.979, 16.448], [0.239, 2.498, 22.83], [5.488, 3.618, 22.535], [0.117, 8.494, 16.971], [5.84, 1.114, 13.368], [0.265, 2.192, 20.707], [5.491, 1.092, 22.348], [8.989, 5.084, 23.929], [0.236, 1.124, 24.301], [7.15, 2.2, 20.584], [6.926, 0.493, 11.577], [3.709, 6.333, 17.235], [10.048, 6.033, 16.916], [1.395, 0.882, 12.732], [7.076, 2.33, 15.061], [1.222, 6.789, 13.64], [7.204, 8.708, 18.746], [1.555, 5.565, 15.888], [10.047, 9.701, 15.366], [5.13, 9.651, 18.622], [7.082, 3.309, 16.975], [3.778, 7.407, 20.422], [3.363, 1.857, 14.107], [9.17, 7.266, 18.701], [8.156, 8.869, 15.312], [5.775, 5.347, 16.363], [10.021, 6.894, 14.987], [9.095, 4.667, 18.665], [0.14, 3.376, 16.91], [7.704, 2.924, 12.755], [5.118, 1.008, 15.776], [3.312, 0.743, 17.151], [6.092, 6.91, 15.055]]}, "run_times": ["melt and quench of 2 cells with the learned potential PET-MAD, 64 runs (167 atoms): 2,707 to 6,148 s each on 4 vCPUs (AMD EPYC, Intel Xeon).", "r²SCAN relaxation in VASP, 127 runs (167 atoms): 1,610 to 22,745 s each on 16 vCPUs (AMD EPYC, Intel Xeon).", "HSE06 single point in VASP, 4 runs (167 atoms): 1,684 to 2,945 s each on 16 vCPUs (AMD EPYC, Intel Xeon).", "r²SCAN relaxation in VASP, with no result as it passed its time limit: 24,004 s on 16 vCPUs (Intel Xeon)."]}